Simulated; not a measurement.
{"formula": "WOF3", "space_group": "P2_12_12_1", "property": "surface energy and band edges", "of": {"face": "(0 0 1)", "termination": "half a plane of F, with W at 1.28 Å, OF at 2.19 Å, OF at 2.35 Å, W at 3.26 Å, 4 F at 4.58 Å and W at 5.89 Å beneath it as cut"}, "method": {"name": "r²SCAN+U (U = 3 eV on W) on a slab, with HSE06 for the band edges that are marked so", "program": "dft", "known_error": "Magnets with a gap are untested, and on ten faces of other crystals ionisation energies were on average 0.8 eV too low in r²SCAN and 0.4 eV off in HSE06, and up to 1.7 and 1.1 too low. No slab in those tests had a U."}, "notes": ["Those differ slightly, which adds to the error of any difference between the runs, and can by itself fail a check.", "The slab was started in the crystal's magnetic order, and no other was tried at the face.", "The band edges are the crystal's own, and leave out the face's states in the gap.", "The moments are sizes, for each element's outermost atoms, however deep those lie. Each is within a sphere whose radius is about 0.4 of its atom's shortest bond, so a change in that bond at the face changes the value by that alone.", "The cut leaves half of one plane on each side, and a face that ends in a whole plane can have very different values.", "The cut breaks 7.1 W–F (2.10 Å) bonds per nm², for the two new faces together.", "In the slab's middle, the orbitals that have a U started from the crystal's own filling. Near its faces they went on from a thinner slab's, which had started from that too. The free atoms were slightly shaken. The outer ions' other fillings weren't searched, and one may lie lower.", "The slab is bare and stoichiometric. A learned potential (PET-OMat) chose its cut and starting positions, from which r²SCAN+U relaxed it, with its middle held. A reconstruction may have been missed.", "The values leave out spin–orbit coupling.", "The remaining notes are on the crystal's structure and ground state.", "The gap in r²SCAN+U may be too narrow, but a U on Mo or W can also open a gap in a crystal that is really a metal.", "The magnetic orders were compared without spin–orbit coupling, which is strong on W, and can change which is lowest.", "r²SCAN+U can choose the wrong magnetic order, or give one to a crystal that really has none.", "A U can give moments to a compound with one d electron that really has none, as it does the metal SrVO₃, and VO₂, whose ions really pair."], "caution": "Some of these results are doubtful; see the notes after them.", "values": {"surface_energy_J_per_m2": 0.42, "ionisation_energy_eV": 7.73, "electron_affinity_eV": 6.37, "ionisation_energy_hse06_eV": 7.53, "electron_affinity_hse06_eV": 6.35, "gap_at_face_eV": 0.79, "filled_surface_states_above_valence_top_eV": 0.56, "tensile_surface_stress_averaged_over_directions_N_per_m": -0.1, "outer_atoms_move_out_from_slab_middle_A": {"F": 0.14}, "moment_within_spheres_of_topmost_atoms_μB": {"W": 0.36}, "their_moment_within_spheres_in_the_crystal_μB": {"W": 0.42}}, "structure": {"cell": {"a": 5.103, "b": 5.555, "c": 9.226}, "sites": [["W", "4a", 0.1521, 0.1272, 0.1424], ["O", "4a", 0.0152, 0.3785, 0.2418], ["F", "4a", 0.0286, 0.8982, 0.7407], ["F", "4a", 0.1712, 0.6448, 0.4978], ["F", "4a", 0.2394, 0.1052, 0.5097]], "relaxed_in": "r²SCAN+U (U = 3 eV on W)", "starting_structure": "a calculated one from the Materials Project", "slab": {"atoms": 60, "thickness_A": 27.7, "surface_cell": {"a": 5.1, "b": 5.56, "gamma": 90.0}}}, "ground_state": {"method": "r²SCAN+U", "program": "dft", "energy_above_hull_meV_per_atom": 0, "magnetic_order": "antiferromagnetic"}, "notes_on_the_results": {"notes": ["Relaxing moves F atoms by up to 1.6 Å, so the values are of a face that has rearranged, and may no longer end as it was cut.", "In HSE06 the crystal and the slab may have their open shells in different states, so its band edges are less sure.", "Another cut of this face gives 0.34 J/m²."]}, "run_times": {"this_property": ["The learned potential PET-OMat, first guess at the structure, which DFT may not use (20 atoms): 8 s on 4 vCPUs (AMD EPYC).", "The learned potential PET-OMat, screening and relaxations of candidate slabs, 4 runs: from 1.9 min (at most 96 atoms, 1 face) to 9.3 min (at most 96 atoms, 11 faces) on 16 vCPUs, summing to 22 min.", "r²SCAN+U relaxation in a fixed cell, 15 runs (spin-polarised): from 18 s (20 atoms, 48 k-points, 7 steps) to 11 min (100 atoms, 12 k-points, cell with vacuum, 10 steps) on 16 vCPUs, summing to 41 min.", "r²SCAN+U single point, 2 runs (20 atoms, 48 k-points, spin-polarised): 73 to 76 s each on 4 vCPUs (Intel Xeon).", "r²SCAN+U single point, 17 runs (spin-polarised): from 14 s (20 atoms, 60 k-points) to 2.9 min (100 atoms, 18 k-points, cell with vacuum) on 16 vCPUs (AMD EPYC), summing to 15 min.", "r²SCAN+U single point with band energies, 4 runs (spin-polarised, cell with vacuum): from 94 s (60 atoms, 16 k-points, bands at 38 k-points) to 5.0 min (100 atoms, 18 k-points, bands at 22 k-points) on 16 vCPUs (AMD EPYC), summing to 13 min.", "r²SCAN+U single point with band energies (20 atoms, 32 k-points, bands at 1 k-point, spin-polarised): 53 s on 4 vCPUs (Intel Xeon).", "HSE06 single point (20 atoms, 32 k-points, spin-polarised): 66 s on 16 vCPUs (AMD EPYC).", "PBEsol+U single point, 2 runs (20 atoms, 12 k-points, spin-polarised): 13 s each on 4 vCPUs (AMD EPYC).", "PBEsol+U search for the lowest filling of the orbitals (20 atoms, 12 k-points, spin-polarised, light settings): 71 s on 4 vCPUs (AMD EPYC).", "HSE06 single point, 4 runs (spin-polarised): from 2.5 min (20 atoms, 32 k-points) to 31 min (40 atoms, 6 k-points, cell with vacuum) on 16 vCPUs (AMD EPYC), summing to 83 min.", "HSE06 single point, unfinished (60 atoms, 6 k-points, spin-polarised, cell with vacuum): 5.0 h on 16 vCPUs (AMD EPYC).", "Together these used 127 vCPU-hours.", "These runs were for 5 cuts of its faces together."]}}